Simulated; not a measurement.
{"formula": "Ba2CaSnS4", "space_group": "P2/m", "property": "Seebeck coefficient against doping and temperature", "of": {"carriers": "electrons"}, "method": {"name": "Boltzmann equation at a constant relaxation time, on r²SCAN's bands with spin–orbit coupling and without rVV10", "program": "The DFT code and BoltzTraP2 26.3.1", "known_error": "In our only tests with gaps over 1 eV in r²SCAN, on three oxides and TiCoSb, whose gaps reach 2.2 eV, it fell short of all 14 measured coefficients, typically by a third."}, "notes": ["BoltzTraP2 interpolated the bands from 566 k-points that symmetry leaves distinct, and misses further points near the edges by about 2 meV.", "Each mass is that of one parabolic band with as many electrons and the same conductivity or Seebeck coefficient.", "The values without an axis are for grains of all orientations side by side. In so low a symmetry the axes are the conductivity's principal ones, which are found anew at each doping and temperature.", "While one sign of carrier conducts, the coefficient depends on how the relaxation time changes with energy, and not on its length. The second set of values has scattering in proportion to the density of states, which in doped crystals missed measurements by more, nearly always falling short, and sometimes had the wrong sign.", "The highest power factor is sought among the dopings of 10¹⁷ to 10²¹ per cm³ that give the coefficient the carriers' own sign, and leave the Fermi level within 0.5 eV of the gap.", "Doping only moves the Fermi level in the static crystal's bands, which is crude at 10²¹ per cm³. Phonon drag and polarons are left out, and whether the crystal can be so doped or so heated isn't calculated.", "The remaining notes are on the crystal's structure and ground state.", "The gap in r²SCAN+rVV10 is typically 20 to 30% too narrow, by our tests."], "caution": "Some of these results are doubtful; see the notes after them.", "values": {"net_doping_per_cm3": [1e+18, 1e+19, 1e+20, 1e+21], "seebeck_coefficient_microvolt_per_K": {"300 K": [-492, -301, -136, -37], "600 K": [-599, -402, -214, -73], "900 K": [-656, -459, -266, -105]}, "seebeck_coefficient_with_scattering_by_density_of_states_microvolt_per_K": {"300 K": [-393, -209, -88, -10], "600 K": [-521, -326, -155, -30], "900 K": [-585, -388, -202, -51]}, "seebeck_coefficient_by_axis_microvolt_per_K": {"best conducting": {"300 K": [-482, -291, -131, -42], "600 K": [-594, -398, -212, -83], "900 K": [-660, -462, -270, -118]}, "second": {"300 K": [-480, -289, -130, -38], "600 K": [-590, -393, -208, -74], "900 K": [-650, -453, -262, -107]}, "third": {"300 K": [-534, -337, -149, -29], "600 K": [-616, -418, -222, -57], "900 K": [-659, -461, -263, -82]}}, "conductivity_over_relaxation_time_1e18_per_ohm_m_s": {"300 K": [0.057, 0.57, 5.6, 50], "600 K": [0.055, 0.55, 5.5, 49], "900 K": [0.053, 0.53, 5.2, 47]}, "conductivity_over_relaxation_time_by_axis_1e18_per_ohm_m_s": {"best conducting": {"300 K": [0.07, 0.69, 6.4, 57], "600 K": [0.064, 0.64, 6.2, 57], "900 K": [0.061, 0.61, 6.0, 56]}, "second": {"300 K": [0.065, 0.64, 5.9, 51], "600 K": [0.058, 0.58, 5.6, 49], "900 K": [0.053, 0.53, 5.2, 47]}, "third": {"300 K": [0.037, 0.39, 4.6, 43], "600 K": [0.045, 0.45, 4.7, 40], "900 K": [0.045, 0.45, 4.5, 37]}}, "undoped_seebeck_coefficient_microvolt_per_K": {"900 K": -412}, "undoped_seebeck_coefficient_with_scattering_by_density_of_states_microvolt_per_K": {"900 K": -637}, "undoped_seebeck_coefficient_by_axis_microvolt_per_K": {"best conducting": {"900 K": -301}, "second": {"900 K": -513}, "third": {"900 K": -427}}, "undoped_conductivity_over_relaxation_time_1e18_per_ohm_m_s": {"900 K": 0.00033}, "undoped_conductivity_over_relaxation_time_by_axis_1e18_per_ohm_m_s": {"best conducting": {"900 K": 0.00035}, "second": {"900 K": 0.00035}, "third": {"900 K": 0.00028}}, "undoped_carriers_of_each_sign_per_cm3": {"900 K": 4300000000000000.0}, "fermi_level_above_the_conduction_band_bottom_eV": {"300 K": [-0.07, -0.01, 0.08, 0.31], "600 K": [-0.21, -0.09, 0.05, 0.3], "900 K": [-0.38, -0.2, -0.01, 0.28]}, "conductivity_mass_in_electron_masses": {"300 K": [0.49, 0.49, 0.5, 0.56], "600 K": [0.51, 0.51, 0.52, 0.58], "900 K": [0.53, 0.53, 0.54, 0.6]}, "seebeck_mass_in_electron_masses": {"300 K": [0.99, 1.0, 1.1, 1.2], "600 K": [1.1, 1.1, 1.2, 1.3], "900 K": [1.2, 1.2, 1.2, 1.3]}, "highest_power_factor_over_relaxation_time_1e10_W_per_m_K2_s": {"300 K": 10, "600 K": 29, "900 K": 53}, "doping_at_that_power_factor_per_cm3": {"300 K": 1e+20, "600 K": 3e+20, "900 K": 6e+20}, "seebeck_coefficient_at_that_power_factor_microvolt_per_K": {"300 K": -122, "600 K": -132, "900 K": -136}, "gap_of_these_bands_eV": 1.66}, "structure": {"cell": {"a": 7.408, "b": 4.292, "c": 7.477, "beta": 109.38}, "sites": [["Ba", "1a", 0, 0, 0], ["Ba", "1f", 0, 0.5, 0.5], ["Ca", "1e", 0.5, 0.5, 0], ["Sn", "1g", 0.5, 0, 0.5], ["S", "2m", 0.2748, 0, 0.7629], ["S", "2n", 0.2722, 0.5, 0.2517]], "relaxed_in": "r²SCAN+rVV10", "starting_structure": "a calculated one from the Alexandria database"}, "ground_state": {"method": "r²SCAN+rVV10", "program": "dft", "energy_above_hull_meV_per_atom": 99, "magnetic_order": "none"}, "notes_on_the_results": {"notes": ["The bands have a gap of 1.66 eV, against a gap of 1.67 eV without spin–orbit coupling.", "Within 0.3 eV of their bottom, the conduction bands have minima at Γ (one valley) and at the zone-boundary point k = (0.5, 0.5, −0.5) (one valley, shared by 2 bands, 0.04 eV higher). Here k is in the reciprocal axes of the conventional cell. Valleys with a barrier of under 15 meV between them count as one.", "The undoped values hang on the gap, and the coefficient above all on the assumption that electrons and holes have the same relaxation time. At 900 K they hold only for a perfect crystal, since a real one's defects can outnumber so few carriers. At 900 K the coefficient can be tens of μV/K off, since the sums count no state over 18 kT from the Fermi level. At 300 and 600 K the gap is too wide for the sums to give them."]}, "run_times": {"this_property": ["r²SCAN single point, 2 runs (8 atoms): 7 s (48 k-points) and 11 s (168 k-points) on 4 vCPUs (AMD EPYC).", "r²SCAN single point with band energies, 3 runs (8 atoms, 48 k-points): from 6 s (bands at 10 k-points) to 12 s (bands at 109 k-points) on 4 vCPUs (AMD EPYC), summing to 29 s.", "r²SCAN+SOC single point with band energies, 3 runs (8 atoms, 48 k-points): from 6 s (bands at 52 k-points) to 41 s (bands at 295 k-points) on 16 vCPUs, summing to 79 s.", "BoltzTraP2, band interpolation and Boltzmann transport (8 atoms, 5 bands, 566 irreducible k-points): 6 s on 4 vCPUs (Intel Xeon).", "BoltzTraP2, band interpolation and search for valleys (8 atoms, 5 bands, 566 irreducible k-points): 4 s on 4 vCPUs (Intel Xeon).", "Together these used 25 vCPU-minutes."]}}